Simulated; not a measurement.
{"formula": "FeSi", "space_group": "P2_13", "property": "relaxed structure and ground state", "method": {"name": "PBE", "program": "VASP 6.6.1", "in_general": "The crystal is relaxed with density functional theory in VASP, a plane-wave PAW code, using PBE, a GGA functional, with spin. DFT starts from a learned potential's guess (PET-MAD or PET-OMat) where that lies near the starting structure, and from the starting structure too where the guess goes far. A few collinear magnetic orders are tried wherever a moment survives, and the relaxation keeps the starting symmetry unless such an order lowers it. All this is at 0 K, for perfectly ordered crystals, without zero-point energy, spin–orbit coupling, a Hubbard U or long-range dispersion forces. VASP gives the energies, forces and stresses, and our own optimiser moves the atoms and the cell, with the stress corrected for the finite cutoff."}, "structure": {"cell": {"a": 4.447}, "sites": [["Fe", "4a", 0.1139, 0.1139, 0.1139], ["Si", "4a", 0.4091, 0.4091, 0.4091]], "relaxed_in": "PBE", "starting_structure": "a calculated one from the Materials Project", "before_relaxation": {"space_group": "P2_13", "cell": {"a": 4.402}, "sites": [["Fe", "4a", 0.1131, 0.1131, 0.1131], ["Si", "4a", 0.4087, 0.4087, 0.4087]]}}, "values": {"volume_Å3_per_atom": 10.99, "density_g_per_cm3": 6.34, "formation_energy_eV_per_atom": -0.51, "band_gap_eV": 0.15, "least_direct_gap_eV": 0.18, "magnetic_order": "none"}, "notes_on_the_results": {"notes": ["Relaxed FeSi: space group P2_13, 8 atoms in the primitive cell, 10.99 Å³ per atom, 6.34 g/cm³", "Neighbours: Fe has 7 Si (1 at 2.27, 3 at 2.31 and 3 at 2.50 Å) and 6 Fe at 2.73 Å. Si has 7 Fe (1 at 2.27, 3 at 2.31 and 3 at 2.50 Å). The shortest Si–Si distance is 2.76 Å.", "Formation energy: −0.510 eV per atom, from ferromagnetic bcc Fe (space group Im-3m) and Si (space group Fd-3m).", "Magnetism: no moments. No lower state came from starting with parallel or opposed spins.", "Band gap (PBE): 0.15 eV, indirect, from a point near k = (0.31, 0.1, 0.07) to a point near k = (0.36, 0, 0.18). At their nearest, the two edges' k-points lie 0.22 Å⁻¹ apart. The least direct gap is 0.18 eV, at a point near k = (0.36, 0.14, 0.02). Here k is in the reciprocal axes of the conventional cell."]}, "run_times": {"this_calculation": ["VASP, PBE single point, 10 runs (8 atoms): from 14 s (5×5×5 k-mesh, light settings) to 87 s (250 k-points, spin-polarised, light settings) on 16 vCPUs, summing to 5.3 min.", "VASP, PBE single point, 9 runs (16 atoms, spin-polarised, light settings): from 58 s (4×4×4 k-mesh) to 5.2 min (64 k-points) on 32 vCPUs, summing to 24 min.", "The learned potential PET-OMat, finite-difference Hessian to precondition DFT's relaxation, 3 runs (8 atoms): 5 to 10 s each on 4 vCPUs, summing to 23 s.", "VASP, PBE relaxation, 3 runs (8 atoms): from 27 s (108 k-points, 2 steps) to 4.2 min (250 k-points, spin-polarised, 6 steps) on 16 vCPUs, summing to 7.5 min.", "VASP, PBE single point with band energies (8 atoms, 250 k-points, bands at 172 k-points): 56 s on 16 vCPUs (AMD EPYC).", "Together these used 16 vCPU-hours."]}}